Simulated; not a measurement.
{"formula": "La2MgPdO6", "space_group": "R-3", "property": "lattice thermal conductivity", "of": {"temperature_K": 300}, "method": {"name": "the phonons' Boltzmann equation with three-phonon, four-phonon and isotope scattering, and wave-like tunnelling between branches, on forces from r²SCAN", "program": "The DFT code, phono3py 4.13 and FourPhonon 1.3, with our own scripts for the force constants", "known_error": "In our test of r²SCAN near 300 K on 7 crystals with such strongly damped phonons, it was typically a factor of 1.4 from the measured value, and mostly too low."}, "notes": ["The crystal is taken as perfectly ordered, and any mixing of its elements on one kind of site, as in a solid solution, would usually lower the conductivity, and greatly if their masses differ widely.", "The conductivity is a mean over directions, for the perfect lattice as it is at 0 K, whether or not that survives to this temperature.", "The force constants were fitted to the forces in 142 randomly displaced supercells, with Born charges found by perturbation theory with r²SCAN.", "The strongest bonds set the cubic forces' share, which says little of a loosely held atom.", "The carriers' medians are weighted by the heat that each mode carries, and that of the free path needn't be the product of the other two. These medians follow whichever modes still carry the heat, so more scattering can raise them.", "Branches are counted from the lowest at each wavevector.", "The phonons' mesh has 1,215 wavevectors, and a listed mode's share of the heat is that of all its equivalent wavevectors together. The modes nearest Γ also stand for the longer waves that the mesh misses, so their shares, and those of the lowest frequencies, depend on the mesh. The four-phonon rates are sampled at random, so the lifetime and share of a mode that is scattered mostly that way can be far off.", "Tunnelling between branches is in the conductivity, and is left out of the shares of the heat and of the medians.", "Wavevectors q are in the reciprocal axes of the conventional cell.", "The remaining notes are on the crystal's structure and ground state.", "In our tests on compounds of Rh, Ir, Pd, Pt or Au with oxygen or a halogen, the gap in r²SCAN was typically 30 to 50% narrower than HSE06's, which may itself be too wide."], "caution": "Some of these results are doubtful; see the notes after them.", "values": {"conductivity_W_per_m_K": 1.7, "conductivity_by_axis_W_per_m_K": {"a": 1.6, "b": 1.6, "c": 1.9}, "isotopically_pure_conductivity_W_per_m_K": 1.7, "conductivity_in_100_nm_grains_W_per_m_K": 1.6, "conductivity_by_axis_within_one_100_nm_grain_W_per_m_K": {"a": 1.5, "b": 1.5, "c": 1.8}, "frequency_below_which_heat_is_carried_in_100_nm_grains_cm-1": {"50%": 110, "90%": 470}, "percent_of_heat_by_the_lowest_three_branches_in_100_nm_grains": 41, "lattice_thermal_diffusivity_mm2_per_s": 0.63, "isochoric_heat_capacity_MJ_per_m3_K": 2.68, "heat_carriers": {"median_free_path_nm": 1.7, "median_speed_km_per_s": 2.1, "median_lifetime_ps": 0.97, "percent_of_heat_capacity_that_carries_half_the_heat": 6.0}, "frequency_below_which_heat_is_carried_cm-1": {"50%": 102, "90%": 462}, "percent_of_heat_by_frequency_cm-1": {"0 to 100": 49, "100 to 200": 19, "200 to 300": 6, "300 to 400": 12, "400 to 500": 5, "500 to 600": 4, "over 600": 4}, "percent_of_heat_by_branch": {"1": 13, "2": 25, "3": 6, "4": 3, "5": 7, "6": 5, "7 to 30": 41}, "modes_that_carry_the_most_heat": [{"branch": 2, "at": "q = (1/9, 0, 0)", "equivalent_wavevectors": 6, "frequency_cm-1": 27, "speed_km_per_s": 3.5, "lifetime_ps": 11, "percent_of_heat": 3.6}, {"branch": 2, "at": "q = (1/9, 0, 1/5)", "equivalent_wavevectors": 6, "frequency_cm-1": 32, "speed_km_per_s": 3.6, "lifetime_ps": 9.5, "percent_of_heat": 2.6}, {"branch": 2, "at": "q = (0, 1/9, 1/5)", "equivalent_wavevectors": 6, "frequency_cm-1": 29, "speed_km_per_s": 3.1, "lifetime_ps": 5.9, "percent_of_heat": 1.2}, {"branch": 3, "at": "q = (0, 0, 1/5)", "equivalent_wavevectors": 2, "frequency_cm-1": 30, "speed_km_per_s": 6.0, "lifetime_ps": 5.7, "percent_of_heat": 1.1}, {"branch": 1, "at": "q = (1/9, 0, 1/5)", "equivalent_wavevectors": 6, "frequency_cm-1": 30, "speed_km_per_s": 3.1, "lifetime_ps": 5.4, "percent_of_heat": 1.1}, {"branch": 3, "at": "q = (1/9, 0, 0)", "equivalent_wavevectors": 6, "frequency_cm-1": 46, "speed_km_per_s": 5.4, "lifetime_ps": 1.5, "percent_of_heat": 1.1}, {"branch": 1, "at": "q = (0, 1/9, 1/5)", "equivalent_wavevectors": 6, "frequency_cm-1": 29, "speed_km_per_s": 3.2, "lifetime_ps": 4.9, "percent_of_heat": 1.1}, {"branch": 1, "at": "q = (1/9, 0, 0)", "equivalent_wavevectors": 6, "frequency_cm-1": 23, "speed_km_per_s": 3.1, "lifetime_ps": 4.0, "percent_of_heat": 1.0}], "heat_capacity_weighted_anharmonic_linewidth_percent_of_frequency": 4.8, "that_linewidth_without_four_phonon_scattering_percent": 2.9, "cubic_forces_at_classical_thermal_displacements_percent_of_harmonic": 14, "four_phonon_percent_of_heat_carrying_phonons_scattering": 31, "tunnelling_percent_of_conductivity": 24}, "structure": {"cell": {"a": 5.637, "c": 13.355}, "sites": [["La", "6c", 0, 0, 0.251], ["Mg", "3a", 0, 0, 0], ["Pd", "3b", 0, 0, 0.5], ["O", "18f", 0.0054, 0.4289, 0.2499]], "relaxed_in": "r²SCAN", "starting_structure": "a calculated one from the Open Quantum Materials Database"}, "ground_state": {"method": "r²SCAN", "program": "dft", "energy_above_hull_meV_per_atom": 7, "magnetic_order": "none"}, "notes_on_the_results": {"notes": ["The conductivity would be 49% higher without four-phonon scattering, and 1% lower in the relaxation-time approximation.", "Our own correction for the longest sound waves, which phono3py's mesh samples poorly, gives 5% of the conductivity.", "The grains' walls are taken to scatter every phonon. The conductivity in grains includes 0.40 W/(m K) of tunnelling, which was calculated again with the walls' scattering added to the modes' widths. The values by axis within one grain include tunnelling.", "Tunnelling isn't calculated again for the mean values without four-phonon scattering and with one isotope of each element, but is held at 0.40 W/(m K).", "By the fitted force constants, the lowest optical mode at Γ is 48 cm⁻¹, with 74% of its kinetic energy on O and 26% on La; and the lowest mode of the waves that double the cell, at q = (0, 1/2, 1), is 66 cm⁻¹, with 79% of its kinetic energy on La and 21% on O. A mode can be low because its atoms are heavy, so these shares needn't show which atom is held most loosely.", "At 300 K its phonons are strongly damped. Heat then also shifts their frequencies, which is left out, and can change the value by a third or more.", "A separate calculation of its harmonic spectrum, by frozen waves, found no imaginary mode at its own wavevectors.", "The remaining notes are on the crystal's structure and ground state.", "The crystal lies 7 meV per atom above another structure of this formula, one from Alexandria in space group P2_1/c."]}, "run_times": {"this_property": ["Drawing of randomly displaced supercells: 1 s on 4 vCPUs (Intel Xeon).", "r²SCAN single point, 24 runs (50 atoms): from 8 s (9 k-points) to 14 s (16 k-points) on 16 vCPUs (AMD EPYC), summing to 4.0 min.", "r²SCAN single point, 122 runs: from 13 s (30 atoms, 9 k-points) to 34 s (40 atoms, 12 k-points) on 4 vCPUs (AMD EPYC), summing to 45 min.", "r²SCAN DFPT permittivity and Born charges with their ground state (10 atoms, 5×5×5 k-mesh, further k-points of its own for the field's response): 10 s on 16 vCPUs (AMD EPYC).", "phono3py and FourPhonon, phonon Boltzmann transport with three-phonon scattering and randomly sampled four-phonon processes, after a fit of force constants to given forces (10 atoms, 1,215 three-phonon q-points): 5.6 min on 16 vCPUs (AMD EPYC).", "Together these used 5.6 vCPU-hours."]}}